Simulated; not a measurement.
{"formula": "Y3Mg3Rh2Ga", "space_group": "P-62m", "property": "plasma frequency and Fermi velocity", "method": {"name": "r²SCAN", "program": "The DFT code and BoltzTraP2 26.3.1", "known_error": "In our tests on 28 metals, its plasma frequencies missed the measured ones by 13% in the median and were mostly too high, most of all in the magnets Fe and FeSn, at 1.7 and 2.6 times the measured."}, "notes": ["BoltzTraP2 interpolated the bands from 592 irreducible k-points. The sums over the Fermi surface are at 300 K, without spin–orbit coupling. The plasma frequency is Drude's, unscreened. All electrons are taken to have one mean free path λ, which isn't calculated. Correlations that make electrons heavier are left out."], "values": {"plasma_frequency_eV": 3.41, "rms_fermi_velocity_1e5_m_per_s": 4.05, "resistivity_times_mean_free_path_1e-16_ohm_m2": 18.4, "lowest_plasma_frequency_eV": 2.75, "highest_plasma_frequency_eV": 4.44, "resistivity_times_mean_free_path_along_best_axis_1e-16_ohm_m2": 10.4, "resistivity_times_mean_free_path_along_worst_axis_1e-16_ohm_m2": 29.8}, "structure": {"cell": {"a": 7.294, "c": 4.139}, "sites": [["Y", "3f", 0.4197, 0, 0], ["Mg", "3g", 0.7516, 0, 0.5], ["Rh", "2d", "1/3", "2/3", 0.5], ["Ga", "1a", 0, 0, 0]], "relaxed_in": "r²SCAN", "starting_structure": "a calculated one from the Open Quantum Materials Database"}, "ground_state": {"method": "r²SCAN", "program": "dft", "energy_above_hull_meV_per_atom": 66, "magnetic_order": "none"}, "notes_on_the_results": {"notes": ["The plasma frequency is 2.75 eV in the ab plane and 4.44 along c, with a root mean square of 3.41. On their own k-mesh, these sums have 0.58 states per eV and atom at the Fermi level.", "The resistivity times λ is 29.8 × 10⁻¹⁶ Ω m² in the ab plane and 10.4 along c, with a harmonic mean of 18.4."]}, "run_times": {"this_property": ["r²SCAN single point with band energies (9 atoms, 360 k-points, bands at 48 k-points): 24 s on 4 vCPUs (AMD EPYC).", "r²SCAN single point with band energies, 6 runs (9 atoms, 360 k-points): from 11 s (bands at 108 k-points) to 20 s (bands at 320 k-points) on 16 vCPUs (AMD EPYC), summing to 98 s.", "BoltzTraP2, band interpolation and Boltzmann transport, 4 runs (9 atoms, 6 bands): from 4 s (108 irreducible k-points) to 8 s (592 irreducible k-points) on 4 vCPUs (AMD EPYC), summing to 23 s.", "Together these used 29 vCPU-minutes."]}}